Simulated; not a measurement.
{"subject": "Diffusion of one Mo adatom on Al(111) with Sb in a quarter of its top layer", "series": ["Adatoms on Al(111) with Sb in a quarter of its top layer, in which the adatom changes", "Mo adatoms on Al(111), with a solute in a quarter of its top layer, in which the solute changes"], "substrate": "The cell has Al₆₀Sb₄ and one adatom, in 11.28 × 11.28 Å at 60°, and is 22.4 Å high. It was cut from the fcc crystal (a = 3.990 Å in r²SCAN+rVV10), with close-packed rows along x, and its lowest 32 atoms are held. The added element's arrangement is a chosen model, p(2×2), and wasn't compared with others, such as mixed, clustered or misfitted ones. The clean slab was relaxed in each semilocal method, also from one random shake, which found nothing lower by over 0.02 eV. No other reconstruction was tried, whatever the real face does.", "method": {"r²SCAN+rVV10": "Plane-wave PAW in the DFT code, with a cutoff of 450 eV (the middle of a smooth one), 3 × 3 k-points centred on Γ, Gaussian smearing of 0.15 eV extrapolated to zero, and a dipole correction. Spin is collinear, with a free moment. Each site and saddle is converged to 0.03 eV/Å on DFT's own forces, and each saddle's DFT curvature along its path is negative or nearly zero, unless a doubt says otherwise. Forces had an SCF tolerance of 1e-6 eV an atom, which is looser than the default. Each energy had the default, and the program's search for lower electronic states.", "PBEsol": "Converged in the same way at its own lattice constant (+0.6%), with a cutoff of 420 eV. Its points began at r²SCAN+rVV10's, and it had no search of its own for other sites or paths.", "RPBE": "Converged in the same way at its own lattice constant (+1.9%), with a cutoff of 420 eV. Its points began at r²SCAN+rVV10's, and it had no search of its own for other sites or paths.", "search": "The learned potential PET-MAD-S v1.6.0, corrected to this case's 6 r²SCAN+rVV10 points, proposed the structures. From 8 unlike places it found 0 sites and traced 0 paths between sites. Exchange with the surface's atoms isn't covered. Every energy here is DFT's, but which sites a saddle joins, and the stability of each point in other directions, rest on that corrected potential.", "left_out": "The energies have no zero-point or thermal part, and no spin–orbit coupling. The cell is neutral, and the surface has no defects but those named."}, "known_errors": ["No measurement on a strained, capped, alloyed or partly covered metal was compared. Against 87 measured barriers on flat faces, mostly of metals, r²SCAN+rVV10's median error is 26% (0.08 eV), more often too high than too low, which misses our mark of 20%. Between cases that share an adatom or a substrate and differ by over 0.1 eV, it has the right order in 169 of 186 pairs, with a mean error of 47% of the mean difference. The measurements have errors too, and those of different laboratories sometimes differ severalfold. On the 67 that all three have, the median errors are 25% in r²SCAN+rVV10, 26% in PBEsol and 19% in RPBE.", "Against 26 measured adsorption energies of metal atoms, nearly all on metals, r²SCAN+rVV10's median error is 26% (0.53 eV; always guessing the measured median gives 15%), and it binds too strongly in 21. That misses our mark of 10%.", "A harder search from other starts, begun on another potential, was made for 24 random cases of this sort. It changed none of 31 barriers by over 0.03 eV, and 2 more had a value in only one of the searches. Rearranged structures are only met by chance, and it met one over 0.1 eV below the usual search's lowest in 1 of those cases. In one its lowest site was 1.6 eV (20%) higher.", "In 15 random cases on flat metals, two more layers with a finer k-mesh and more vacuum changed barriers by a mean of 0.01 eV (2% of their mean size) and at most 0.03 eV, and adsorption energies by a mean of 0.04 eV (1% or less of their mean size) and at most 0.14 eV. In 1 case the larger cell gave no barrier. In one more the two cells' lowest sites were unlike structures, 2.8 eV apart.", "In 11 random cases on flat metals, a wider cell changed barriers by a mean of 0.01 eV (3% of their mean size) and at most 0.07 eV, and adsorption energies by a mean of 0.04 eV (1% of their mean size) and at most 0.11 eV. In one more the two cells' lowest sites were unlike structures, 1.1 eV apart."], "meanings": "An adsorption energy is from the clean slab and the free atom, and is negative where the atom binds. A barrier for hopping is the highest saddle on the lowest route that was found from the adatom's lowest site to a copy of it, less that site's energy. A structure counts as rearranged, and not as a site, if an atom of the slab has left its place, or if the adatom lies over 2 Å below where it would touch the slab from above (by covalent radii).", "energies_eV": {"adsorption energy in the rearranged structure": {"r²SCAN+rVV10": -6.801, "PBEsol": -7.609, "RPBE": -6.6}}, "not_found": ["r²SCAN+rVV10 has no barrier for hopping in the easiest direction, as the starts that were followed sank or reacted on the learned potential. That is no proof that DFT has no site on the surface."], "agreement_between_methods": ["They agree on the sign of each energy that more than one of them gives."], "sites_and_saddles_in_r²SCAN+rVV10": {"rearranged structure": {"place": "beneath the surface", "nearest_neighbours_A": "2 Al at 2.53, 1 Al at 2.58, 1 Al at 2.59, 2 Al at 2.63, 1 Al at 2.76, 1 Sb at 2.81, 1 Al at 2.99", "height_over_the_clean_slab's_outermost_atom_A": -1.39, "most_displaced_atom_of_the_slab": "Sb, by 1.46 Å, with its neighbours 1 Al at 2.73, 1 Al at 2.75, 1 Al at 2.77, 1 Al at 2.94 Å", "adatom's_Hirshfeld_moment_muB": 0.0, "change_in_the_work_function_eV": -0.03, "atoms_around_the_adatom_A": "Mo 0.00 0.00 0.00; Al -1.04 1.14 -2.00; Al 0.47 -1.48 -2.00; Al 2.52 -0.32 0.45; Al -1.72 1.86 0.53; Al 1.04 2.36 0.50; Al 0.25 -2.57 0.49; Al 1.76 1.02 -1.86; Sb -2.10 -1.04 1.55; Al -2.26 -1.29 -1.47; Al 3.32 -1.45 -1.92; Al 0.49 3.62 -1.92; Al 0.45 0.24 -4.16"}}, "clean_surface": {"work_function_eV": {"r²SCAN+rVV10": 4.43, "PBEsol": 4.37, "RPBE": 4.22}}, "free_atom": {"moment_muB": {"r²SCAN+rVV10": 6.0, "PBEsol": 6.0, "RPBE": 6.0}}, "run_times": ["r²SCAN+rVV10 relaxation of a bulk metal in the DFT code (1 atoms): 7 s on 8 vCPUs (AMD EPYC).", "r²SCAN+rVV10 relaxation of a clean slab (64 atoms): 95 s on 16 vCPUs (AMD EPYC).", "search for sites and paths on the learned potential PET-MAD-S v1.6.0 (65 atoms): 181 s on 8 vCPUs (AMD EPYC).", "r²SCAN+rVV10 single points that steer the search in the DFT code, 3 runs (65 atoms): 11 to 16 s each on one H100.", "search for sites and paths on the learned potential PET-MAD-S v1.6.0, corrected to the DFT points so far, 3 runs (65 atoms): 35 to 142 s each on 8 vCPUs (Intel Xeon).", "r²SCAN+rVV10 points that settle a minimum, and its search for lower states, in the DFT code (65 atoms): 38 s on one H100.", "r²SCAN+rVV10 single point of a clean slab, with the search for lower states, in the DFT code (64 atoms): 18 s on one H100.", "r²SCAN+rVV10 states of a free atom in the DFT code (1 atoms): 25 s on 8 vCPUs (AMD EPYC).", "PBEsol relaxation of a bulk metal in the DFT code (1 atoms): 5 s on 8 vCPUs (AMD EPYC).", "PBEsol relaxation of a clean slab, 2 runs (64 atoms): 8 to 15 s each on one H100.", "PBEsol single point of a clean slab, with the search for lower states, in the DFT code (64 atoms): 14 s on one H100.", "PBEsol states of a free atom in the DFT code (1 atoms): 10 s on 8 vCPUs (AMD EPYC).", "PBEsol points that settle a minimum, and its search for lower states, in the DFT code (65 atoms): 55 s on one H100.", "RPBE relaxation of a bulk metal in the DFT code (1 atoms): 6 s on 8 vCPUs (AMD EPYC).", "RPBE relaxation of a clean slab, 2 runs (64 atoms): 12 to 14 s each on one H100.", "RPBE single point of a clean slab, with the search for lower states, in the DFT code (64 atoms): 16 s on one H100.", "RPBE states of a free atom in the DFT code (1 atoms): 9 s on 8 vCPUs (AMD EPYC).", "RPBE points that settle a minimum, and its search for lower states, in the DFT code (65 atoms): 28 s on one H100."]}